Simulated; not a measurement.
{"formula": "La14YSn", "space_group": "P4/mmm", "property": "Bader charges", "method": {"name": "r²SCAN, with Bader's analysis of the density", "program": "our DFT code", "known_error": "In our tests on over 100 crystals, our DFT code's and VASP's mean charges of an element differed by 0.01 e in the median, and by about 0.3 e at most, in perchlorates, where our DFT code's match a calculation with all the electrons."}, "notes": ["Sites are numbered by element in the order of the structure's list, and are given only where an element's atoms differ by 0.05 e or more.", "A Bader charge is not an oxidation state: in a salt it's usually smaller, and in an alloy it also counts how the atoms share the space.", "Our own script averages the atoms' charges, and gives any maximum of the density on a bond between two like atoms of a non-metal or metalloid to those atoms.", "Electrons between the atoms, as in an electride, count as an atom's unless the density has a maximum there.", "The values leave out spin–orbit coupling."], "structure": {"cell": {"a": 7.367, "c": 10.44}, "sites": [["La", "1a", 0, 0, 0], ["La", "1c", 0.5, 0.5, 0], ["La", "2e", 0, 0.5, 0.5], ["La", "2f", 0, 0.5, 0], ["La", "8r", 0.2592, 0.2592, 0.2576], ["Y", "1b", 0, 0, 0.5], ["Sn", "1d", 0.5, 0.5, 0.5]], "relaxed_in": "r²SCAN", "starting_structure": "a calculated one from the Alexandria database"}, "values": {"mean_charges_e": {"La": 0.1, "Y": 0.35, "Sn": -1.79}, "charges_of_unlike_sites_e": {"La1": -0.13, "La2": 0.0, "La3": 0.07, "La4": -0.02, "La5": 0.18}, "mean_basin_volumes_Å3": {"La": 35.3, "Y": 30.3, "Sn": 42.1}}, "ground_state": {"method": "r²SCAN", "program": "our DFT code", "energy_above_hull_meV_per_atom": 35, "magnetic_order": "none"}, "run_times": {"this_property": ["Our DFT code, r²SCAN single point with Bader charges (16 atoms, 392 k-points): 31 s on 16 vCPUs (AMD EPYC)."]}}